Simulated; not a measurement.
{"formula": "Cu2SiS3", "space_group": "Cmc2_1", "property": "point defect", "of": {"defect": "Ce on Cu's site"}, "method": {"name": "r²SCAN supercell at one k-point, searched from several starting structures in PBEsol, corrected for its size, and set against HSE06's band edges", "program": "VASP 6.6.1, with our DFT code for the band edges and the permittivity, and pydefect 0.10.1 for the correction", "known_error": "Levels of a 4f shell weren't checked against measurement, but in r²SCAN Eu's lay 1.1 and 2.9 eV nearer the valence band, in two crystals, than an empirical model of spectra puts them; formation energies were 0.5 eV off for Schottky and Frenkel pairs, nearly all in halides, and a like calculation of neutral oxygen vacancies was 0.8 eV off."}, "notes": ["Charges from +3 to −3 were calculated, in a supercell of 72 atoms whose images lie 10.9 Å apart. There, at one mean-value k-point, away from Γ, VASP relaxed 44 defect structures with PBEsol, and then, with r²SCAN, the best at each charge that the defect held. A relaxation stops, often at its first step in the second functional, once it is predicted to gain under 4 meV more in the first or 8 meV in the second, and that gain is counted. One that runs out of steps may have up to 50 meV left. The size correction (after Kumagai and Oba) uses a static permittivity of 9.0 to 10.6 by axis.", "Only the nearest neighbours are listed, so longer bonds may be left out.", "The remaining notes are on the crystal's structure and ground state.", "r²SCAN puts Cu's and Ag's filled d levels too high, so such a compound's gap is typically 0.6 to 1.1 eV too narrow, and can close."], "caution": "Some of these results are doubtful; see the notes after them.", "structure": {"cell": {"a": 10.912, "b": 6.351, "c": 6.043}, "sites": [["Cu", "8b", 0.1614, 0.1638, 0], ["Si", "4a", 0, 0.3309, 0.471], ["S", "4a", 0, 0.3448, 0.8429], ["S", "8b", 0.1616, 0.177, 0.375]], "relaxed_in": "r²SCAN", "starting_structure": "a calculated one from the Materials Project"}, "values": {"stable_charges": null, "transition_levels": null, "formation_energy_with_fermi_level_at_valence_band_top_eV": null, "formation_energy_with_fermi_level_in_mid_gap_eV": null}, "ground_state": {"method": "r²SCAN", "program": "our DFT code", "energy_above_hull_meV_per_atom": 8, "magnetic_order": "none"}, "notes_on_the_results": {"notes": ["The band edges are HSE06's, by our DFT code, 2.4 eV apart. Aligned by the mean electrostatic potential, HSE06's valence-band top lies 0.74 eV below r²SCAN's, and its conduction-band bottom 0.09 eV above r²SCAN's, whose gap is 1.55 eV with the supercell's settings. Unless it is said below, a deep level stays put while those edges move, so its depth changes by that edge's shift.", "The defect's levels aren't settled, since at a charge of +3, +2, +1, 0, −1 and −2 a run didn't finish or didn't settle, and at a charge of −3 the whole cell rearranged. Started from the same rearrangement, the perfect supercell gains nothing that matters in PBEsol, so the rearrangement is the defect's own, and reaches too far for this cell.", "The study goes on without counting those runs of the defect, so none of the numbers below is settled. That leaves no calculated state at a charge of +3 and +2, though one there may be stable. It may lie far lower, so any formation energy below may be far too high, and any charge beyond those that were calculated is a guess. As the Fermi level rises through the gap, the defect's charge goes from +1 to 0, then −2, then −3. (+1/0) lies 0.78 eV above the valence-band top and 1.61 eV below the conduction-band bottom. (0/−2) lies 1.81 eV above the valence-band top and 0.58 eV below the conduction-band bottom. It takes more than one electron at once (negative U), and there the charge −1 lies 0.53 eV higher. (−2/−3) lies 2.36 eV above the valence-band top and 0.03 eV below the conduction-band bottom.", "At a charge of +1, it has 6 S at 2.66 to 3.07 Å, 1 Si at 2.68 Å and 2 Cu at 2.95 to 3.11 Å, where Cu had 4 S at 2.27 to 2.31 Å (of which 1 S is now 3.87 Å away), and lies 1.7 Å off the site. At a charge of 0, with one unpaired electron and 93% of the atoms' spin on one Ce, it has 6 S at 2.68 to 3.15 Å, 1 Si at 2.87 Å and 2 Cu at 2.96 to 3.09 Å, where Cu had 4 S at 2.27 to 2.31 Å (of which 1 S is now 3.92 Å away), and lies 1.8 Å off the site, and one Si atom has moved 1.4 Å off its site. At a charge of −2, with one unpaired electron and 94% of the atoms' spin on one Ce, it has 5 S at 2.69 to 3.22 Å and 2 Si at 2.77 to 2.85 Å, where Cu had 4 S at 2.27 to 2.31 Å, and lies 0.4 Å off the site, and 2 Si atoms have moved 1.2 Å towards the defect's site. At a charge of −3, it has 5 S at 2.67 to 3.00 Å, 2 Si at 2.78 to 2.92 Å and 2 Cu at 3.13 to 3.22 Å, where Cu had 4 S at 2.27 to 2.31 Å, and lies 1.3 Å off the site, and 2 Si atoms have moved 1.0 Å off their sites.", "Formation energy, not settled: 3.68 eV with the Fermi level in mid-gap (2.90 eV at the valence-band top and 2.49 eV at the conduction-band bottom), under the conditions of growth that favour the defect most, with chemical potentials, counted from the elements at 0 K, of −4.88 eV for Ce and −0.03 eV for Cu, in equilibrium with solid Cu₄Si from our own calculations, solid SiS₂ from the Materials Project and solid Ce₃CuSiS₇ from the Materials Project. These energies put the crystal 8 meV per atom above its competing phases of other formulas, which is within the functional's error, so it is taken as level with them, which narrows the chemical potentials' range or fixes them.", "At a charge of +1 the defect can capture an electron from the conduction-band bottom, which frees 1.61 eV. Its luminescence isn't settled, since its levels aren't, so these numbers are only for information. The atoms then move, by 7.5 amu^½ Å in mass-weighted distance, and give 0.49 eV to phonons, so the emission peaks at 1.12 eV. Of that relaxation, 0.04 eV is the correction for the cell's size, mostly for the ions' polarisation beyond it. The motion and its forces are only those within the cell. By the forces that set off that motion, the phonons' mean energy is 20 meV, and so the Huang–Rhys factor is 25. That makes the band 0.23 eV wide at half its height in the cold, and 0.38 eV at 300 K. The two states' parabolas cross 0.64 eV up, which is the classical barrier to capture without light. Any error in HSE06's gap passes into these energies.", "At a charge of +3, +2, +1, 0, −1, −2 and −3 at least one starting structure didn't settle, or rearranged the whole cell, and is left out. Where Ce has a partly filled d or f shell, its levels are less sure, since r²SCAN misplaces such a shell. Spin–orbit coupling is left out, though it is strong in the f shell of Ce. That near the conduction-band bottom, and at so high a charge, (−2/−3) may not lie in the gap at all, given the error of the correction for the cell's size.", "These further numbers aren't settled. Another state at a charge of −3 isn't counted, since the whole cell rearranged. If it is counted, then by r²SCAN's own states, at +1, 0, −1, −2 and −3, (−2/−3) lies 0.35 eV below the conduction-band bottom.", "Another form of this crystal is 2 meV per atom lower, so this one may be unstable to a distortion that this supercell can't hold."]}, "run_times": {"this_property": ["Our DFT code, r²SCAN single point (12 atoms, 48 k-points): 7 s on 4 vCPUs (AMD EPYC).", "Our DFT code, HSE06 single point with band energies (12 atoms, 60 k-points, bands at 7 k-points): 1.8 min on 16 vCPUs (AMD EPYC).", "Our DFT code, r²SCAN single point with band energies (12 atoms, 90 k-points, bands at 4 k-points): 15 s on 4 vCPUs (AMD EPYC).", "Our DFT code, r²SCAN DFPT Γ-point phonons, permittivity and Born charges with their ground state (12 atoms, 72 k-points, further k-points of its own for the field's response): 42 s on 16 vCPUs (AMD EPYC).", "pydefect, finite-size charge corrections, 33 runs: 2 to 5 s each on 4 vCPUs, summing to 85 s.", "Its runs, timed or not, include those on the perfect crystal, and any on an element, but not those behind its hull of competing phases."]}}